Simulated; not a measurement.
{"property": "hyperfine couplings of a paramagnetic defect, as ESR and ENDOR would see them", "host": "α-quartz SiO₂", "formula": "SiO2", "defect": "B on a site of Si next to C on a site of Si", "symbol": "B_Si–C_Si", "charge": 0, "spin_S": "1/2", "method": "Every coupling is calculated by DFT, and not measured, in the plane-wave PAW program VASP 6.6.1 (a patched build), with the tensors as in Szász, Hornos, Marsman and Gali (Phys. Rev. B 88, 075202). Each is under its method's name: the screened hybrid HSE06; DD-PBE0, an unscreened hybrid with a share of 1/ε∞ = 0.417 of exact exchange (with ε∞ from r²SCAN in our DFT code); the meta-GGA r²SCAN; or the GGA PBEsol. With less exact exchange a trapped carrier tends to spread further. The cell has 144 sites, on r²SCAN's lattice from our DFT code, with the Γ point alone, a cutoff of 400 eV and the PAW files B, C, O and Si_GW. The starting structure and the spin came from an earlier search over sites, shapes and spins, in r²SCAN and HSE06 in our DFT code. HSE06 relaxed it at that spin, aiming at forces under 0.05 eV/Å. Each method was then made self-consistent at that one structure and spin, from HSE06's orbitals. The contact term includes VASP's perturbative term for the core's polarisation at B, C and O, which VASP finds with a GGA's potential in every method. It leaves out the frozen core's polarisation at Si. The calculation is scalar-relativistic, with no spin–orbit coupling, and so has no g shift and no orbital term. It has no vibrations either. Nuclear spins, moments and abundances are from EasySpin's table, after Stone (IAEA INDC(NDS)-0658 and 0650).", "lab_check": "For nuclei other than transition-metal guests' own, the method passed its check against 73 measured couplings of 45 centres: HSE06's median error in a coupling's size was 7%, with 65 within 30%. DD-PBE0's was 7%, r²SCAN's 10% and PBEsol's 19%. HSE06's median error in 16 measured quadrupole couplings' sizes was 8%, and 58 of 71 centres had the point group of their source's model. Signs weren't checked, and many of the measured values were read from abstracts or from others' tables. Another 8 measured centres have no finished calculation.", "known_error": "In tests in HSE06 on a few centres, the largest coupling of the atom with the most spin changed by up to 7% in a cell twice as large (5 centres, in SiC, AlN, Si₃N₄ and HfO₂), by up to 3% with a higher cutoff and finer grids (9 centres), and by under 1% when relaxed further (10). In the first two of those tests, weaker couplings changed by up to 11% and 6%. All of those were at the Γ point. For five more centres in smaller cells of InGaZnO₄, In₂O₃ and ZnO, three of them at a mean-value point, the higher cutoff and finer grids changed none by over 4%. In narrower gaps the spin reaches further, and the errors are larger: for Se⁺ in Si, in PBEsol, 512 sites on a mesh changed the nearest Si's coupling by about 20%, and a weaker one by over a factor of two. Each PAW file was tested on a few small radicals or free ions, against all-electron X2C in PySCF in the same functional, with the coupling's operator by our own code. Each isotope below has VASP's error in a for the worst test with s-like spin, and for the worst with pure p or d spin, whose a comes from polarisation alone, where there was such a test. Those errors are percentages of the all-electron HSE06 value, and a positive one lies on the side away from zero. With p or d spin, much of r²SCAN's and PBEsol's difference from HSE06 in a is this error in the core's treatment, so b and the atoms' spins compare the functionals more fairly. The field gradients weren't tested in that way. Quadrupole couplings of B, Zn, Ga, Ge and In may be somewhat off. Searching 61 defects again, with three times the random moves, found a lower state at 7 of their 183 stable charges (4%).", "definitions": "Couplings are for H = S·A·I, with the state's whole spin S, and include the sign of the isotope's magnetic moment. The isotropic part a is the contact term. The axial part b is half of the dipolar principal value of largest size, so an axial tensor has a + 2b along its axis and a − b across it. At g = 2, 28.0 MHz splits a line by 1 mT. Vzz is the electric field gradient's principal value of largest size, and η is |Vxx − Vyy|/|Vzz|. In the methods other than HSE06, b and Vzz are from the principal values whose axes lie nearest to HSE06's. An atom's spin is the net spin, in electrons, of all the space that is nearer to it than to any other atom, so a vacancy's is shared among its neighbours. The parts by angular momentum are those within its PAW sphere, which misses much of a diffuse orbital and can take in some of a neighbour's. Places are in Å from the defect's middle. They and the axes are in the Cartesian frame of the primitive cell below. A small v is a vacancy.", "structure_in_HSE06": {"in_words": "One B lies 0.60 Å from a 4-fold site of Si, with 3 O at 1.36 to 1.37 Å. One C lies 0.80 Å from a 4-fold site of Si, with 3 O at 1.20 to 1.34 Å. Those two atoms are 3.80 Å apart.", "atoms_as_element_x_y_z_spin": ["B -0.35 1.19 1.44 0.00", "C 0.35 -1.19 -1.44 0.00", "O -0.17 -0.36 -0.75 0.00", "O -0.12 -2.43 -1.52 0.00", "O 1.44 -0.99 -2.19 0.00", "O -0.79 2.11 0.53 0.00", "O 0.99 1.11 1.69 0.00", "O -1.21 0.43 2.18 0.00", "O 1.81 -2.01 0.55 0.94"]}, "spin_on_all_atoms_by_element": {"HSE06": {"B": 0.0, "C": 0.0, "O": 1.0, "Si": 0.0}, "DD-PBE0": {"B": 0.0, "C": 0.0, "O": 1.0, "Si": 0.0}, "r²SCAN": {"B": 0.0, "C": 0.0, "O": 1.0, "Si": 0.0}, "PBEsol": {"B": 0.0, "C": 0.0, "O": 1.0, "Si": 0.0}}, "isotopes": {"¹³C": {"I": "1/2", "γ/2π_MHz/T": 10.708, "natural_abundance_percent": 1.07, "tests_on_radicals": {"with s-like spin": {"all_electron_a_in_HSE06_MHz": 288, "VASP's_error_percent": {"HSE06": 1, "r²SCAN": 9, "PBEsol": 5}}, "with pure p spin": {"all_electron_a_in_HSE06_MHz": 83.2, "VASP's_error_percent": {"HSE06": 5, "r²SCAN": 40, "PBEsol": 19}}, "VASP's_error_in_b_in_HSE06_percent": 3}}, "¹¹B": {"I": "3/2", "γ/2π_MHz/T": 13.663, "Q_barn": 0.04059, "natural_abundance_percent": 80.1, "tests_on_radicals": {"with s-like spin": {"all_electron_a_in_HSE06_MHz": 375, "VASP's_error_percent": {"HSE06": 1, "r²SCAN": 2, "PBEsol": 4}}, "with pure p spin": {"all_electron_a_in_HSE06_MHz": -22.0, "VASP's_error_percent": {"HSE06": 99, "r²SCAN": -81, "PBEsol": 5}}, "VASP's_error_in_b_in_HSE06_percent": 2}}, "¹⁷O": {"I": "5/2", "γ/2π_MHz/T": -5.774, "Q_barn": -0.0256, "natural_abundance_percent": 0.038, "tests_on_radicals": {"with s-like spin": {"all_electron_a_in_HSE06_MHz": -275, "VASP's_error_percent": {"HSE06": 3, "r²SCAN": 15, "PBEsol": 6}}, "with pure p spin": {"all_electron_a_in_HSE06_MHz": -58.8, "VASP's_error_percent": {"HSE06": 5, "r²SCAN": 69, "PBEsol": 19}}, "VASP's_error_in_b_in_HSE06_percent": 2}}, "²⁹Si": {"I": "1/2", "γ/2π_MHz/T": -8.465, "natural_abundance_percent": 4.6832, "tests_on_radicals": {"with s-like spin": {"all_electron_a_in_HSE06_MHz": -416, "VASP's_error_percent": {"HSE06": 1, "r²SCAN": -5, "PBEsol": 2}}, "with pure p spin": {"all_electron_a_in_HSE06_MHz": -145, "VASP's_error_percent": {"HSE06": 3, "r²SCAN": -15, "PBEsol": 8}}, "VASP's_error_in_b_in_HSE06_percent": -1}}}, "about_the_shells": "No symmetry was imposed on the runs. The approximate point group has those of the crystal's operations that keep the nearby atoms within 0.07 Å (0.2 Å in a flexible network, if its bonds match), and the main spins and their couplings within 15%, in HSE06 or on a mesh if one was run. Spins and tensors are averaged over it, since the supercell and its k-point often have less symmetry than the defect. Where they split like nuclei by more than that, the group found is too low. A shell is the nuclei of one element that lie about as far from the defect's middle and whose principal values match within about 5% of the largest, by symmetry or by chance. Its values are their mean, and its place, neighbours and axis are those of one of them. Only the defect's own atoms, those with the most spin and the most strongly coupled are given, and none that lies nearly as close to the defect's image in the next cell. The values are for one frozen structure, whose spin can be gathered on fewer atoms than ESR finds. A real centre that hops or tunnels between like distortions shows their average, and one on another of the host's sites may differ.", "approximate_point_group": "C1", "shells": [{"nucleus": "¹³C", "count": 1, "role": "the defect's own", "place_Å": "0.35 -1.19 -1.44", "from_the_nearest_atom_with_the_most_spin_Å": 2.6, "neighbours": "3 O at 1.20 to 1.34 Å", "spin_on_each_atom": {"HSE06": 0.0, "DD-PBE0": -0.001, "r²SCAN": 0.0, "PBEsol": 0.0}, "isotropic_a_MHz": {"HSE06": -0.18, "DD-PBE0": -0.18, "r²SCAN": -0.26, "PBEsol": -1.15}, "core's_part_of_a_in_HSE06_MHz": 0.02, "axial_b_MHz": {"HSE06": 0.97, "DD-PBE0": 0.96, "r²SCAN": 0.98, "PBEsol": 0.8}, "principal_values_in_HSE06_MHz": [1.76, -1.16, -1.13], "axis_of_b_in_HSE06": "0.51 -0.35 0.79"}, {"nucleus": "¹¹B", "count": 1, "role": "the defect's own", "place_Å": "-0.35 1.19 1.44", "from_the_nearest_atom_with_the_most_spin_Å": 3.97, "neighbours": "3 O at 1.36 to 1.37 Å", "spin_on_each_atom": {"HSE06": 0.0, "DD-PBE0": 0.0, "r²SCAN": 0.0, "PBEsol": 0.0}, "isotropic_a_MHz": {"HSE06": 0.0, "DD-PBE0": 0.0, "r²SCAN": 0.01, "PBEsol": -0.01}, "core's_part_of_a_in_HSE06_MHz": 0.0, "axial_b_MHz": {"HSE06": 0.37, "DD-PBE0": 0.37, "r²SCAN": 0.36, "PBEsol": 0.34}, "principal_values_in_HSE06_MHz": [0.73, -0.38, -0.35], "axis_of_b_in_HSE06": "-0.53 0.82 0.23", "quadrupole_coupling_eQVzz/h_MHz": {"HSE06": 3.36, "DD-PBE0": 3.52, "r²SCAN": 3.36, "PBEsol": 3.04}, "η_in_HSE06": 0.09}, {"nucleus": "¹⁷O", "count": 1, "role": "the one with the most spin in HSE06", "place_Å": "1.81 -2.01 0.55", "neighbours": "1 Si at 1.66 Å", "spin_on_each_atom": {"HSE06": 0.937, "DD-PBE0": 0.955, "r²SCAN": 0.917, "PBEsol": 0.84}, "spin_in_its_sphere_in_HSE06": {"s": 0.012, "p": 0.725}, "isotropic_a_MHz": {"HSE06": -37.3, "DD-PBE0": -47.3, "r²SCAN": -91.5}, "core's_part_of_a_in_HSE06_MHz": 113, "axial_b_MHz": {"HSE06": -136, "DD-PBE0": -137, "r²SCAN": -134, "PBEsol": -121}, "principal_values_in_HSE06_MHz": [-309, 99.4, 97.8], "axis_of_b_in_HSE06": "0.97 0.22 -0.01", "quadrupole_coupling_eQVzz/h_MHz": {"HSE06": -16.0, "DD-PBE0": -16.2, "r²SCAN": -15.7, "PBEsol": -14.0}, "η_in_HSE06": 0.48}, {"nucleus": "²⁹Si", "count": 1, "place_Å": "2.22 -3.53 1.07", "from_the_nearest_atom_with_the_most_spin_Å": 1.66, "neighbours": "4 O at 1.60 to 1.66 Å", "spin_on_each_atom": {"HSE06": 0.001, "DD-PBE0": 0.001, "r²SCAN": -0.003, "PBEsol": -0.002}, "spin_in_its_sphere_in_HSE06": {"s": -0.004, "p": -0.008, "d": 0.005}, "isotropic_a_MHz": {"HSE06": 39.6, "DD-PBE0": 41.6, "r²SCAN": 41.6, "PBEsol": 39.6}, "axial_b_MHz": {"HSE06": 0.9, "DD-PBE0": 0.84, "r²SCAN": 0.75, "PBEsol": 0.89}, "principal_values_in_HSE06_MHz": [41.4, 39.3, 38.1], "axis_of_b_in_HSE06": "-0.21 0.28 0.94"}, {"nucleus": "¹⁷O", "count": 1, "place_Å": "3.69 -3.33 1.66", "from_the_nearest_atom_with_the_most_spin_Å": 2.55, "neighbours": "2 Si at 1.60 to 1.62 Å", "spin_on_each_atom": {"HSE06": 0.025, "DD-PBE0": 0.018, "r²SCAN": 0.033, "PBEsol": 0.049}, "spin_in_its_sphere_in_HSE06": {"s": 0.002, "p": 0.022}, "isotropic_a_MHz": {"HSE06": -17.0, "DD-PBE0": -16.2, "r²SCAN": -20.2, "PBEsol": -16.9}, "core's_part_of_a_in_HSE06_MHz": 3.33, "axial_b_MHz": {"HSE06": -4.76, "DD-PBE0": -3.76, "r²SCAN": -6.26, "PBEsol": -8.27}, "principal_values_in_HSE06_MHz": [-26.5, -12.4, -12.0], "axis_of_b_in_HSE06": "-0.35 0.84 -0.41", "quadrupole_coupling_eQVzz/h_MHz": {"HSE06": -5.24, "DD-PBE0": -5.37, "r²SCAN": -4.94, "PBEsol": -4.75}, "η_in_HSE06": 0.31}, {"nucleus": "²⁹Si", "count": 1, "place_Å": "4.68 -3.78 2.86", "from_the_nearest_atom_with_the_most_spin_Å": 4.08, "neighbours": "4 O at 1.61 to 1.62 Å", "spin_on_each_atom": {"HSE06": 0.002, "DD-PBE0": 0.001, "r²SCAN": 0.002, "PBEsol": 0.002}, "spin_in_its_sphere_in_HSE06": {"p": 0.001, "d": 0.001}, "isotropic_a_MHz": {"HSE06": -3.65, "DD-PBE0": -3.27, "r²SCAN": -4.01, "PBEsol": -3.43}, "axial_b_MHz": {"HSE06": -0.69, "DD-PBE0": -0.61, "r²SCAN": -0.77, "PBEsol": -0.81}, "principal_values_in_HSE06_MHz": [-5.04, -3.0, -2.92], "axis_of_b_in_HSE06": "0.68 -0.14 0.72"}], "agreement_between_methods": {"about": "Each is against HSE06. The overlap is 1 − Σ|s − s′|/Σ(|s| + |s′|) over all atoms, and is 1 where their spins are the same. The counts and the mean are over the shells above that have a principal value of 5 MHz or more in HSE06, and the mean is of the changes' sizes, in the principal value whose axis lies nearest to that of HSE06's largest.", "DD-PBE0": {"overlap_of_the_atoms'_spins": 0.98, "shells_with_the_same_sign_of_a": "4 of 4", "same_strongest_shell": true, "mean_change_in_the_largest_principal_value_percent": 7}, "r²SCAN": {"overlap_of_the_atoms'_spins": 0.98, "shells_with_the_same_sign_of_a": "4 of 4", "same_strongest_shell": true, "mean_change_in_the_largest_principal_value_percent": 14}, "PBEsol": {"overlap_of_the_atoms'_spins": 0.9, "shells_with_the_same_sign_of_a": "4 of 4", "same_strongest_shell": true, "mean_change_in_the_largest_principal_value_percent": 11}}, "host_crystal": {"space_group": "P3_221", "primitive_cell_Å": ["4.9192 0.0000 0.0000", "-2.4596 4.2602 0.0000", "0.0000 0.0000 5.4160"], "supercell_matrix": [[-2, 1, 0], [-2, -3, 0], [2, 1, 2]], "nearest_image_Å": 13}, "run_times": ["a rough start in PBEsol or PBEsol+U, an HSE06 relaxation, and the couplings in HSE06 and then in the three other methods, in VASP (144 atoms): 6,196 s on 16 vCPUs (AMD EPYC)."]}